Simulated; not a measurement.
{"material": "amorphous Si₂Tb₂O₇ on InP", "family": "amorphous insulators on silicon, germanium and other cubic channels", "design": {"channel": "InP", "host": "Si", "guest": "Tb", "share": 0.5, "nitrogen": 0}, "what": "one periodic stack of amorphous Si₂Tb₂O₇ and InP(001), with two interfaces", "formula": "In48Tb26O103P40Si26", "method": "A stack is periodic, with two abrupt interfaces on InP(001), and has no native oxide, interlayer, hydrogen or fixed charge. Both of the channel's faces end in In. The insulator has just enough extra anions to take the electrons of the faces' cut bonds. The insulator was melted and quenched between the faces by the learned potential PET-MAD, with every mass set to 25 u, under restraints that keep the channel whole, its back bonds free of anions, the anions apart and the film unpolarised. Then r²SCAN relaxed it for up to about eight steps at one k-point, with the channel's inner planes held, and lined up the two sides by the potentials at their atoms. The insulator's edges are medians over 6 cells of the glass alone, which PET-MAD quenched and r²SCAN relaxed. They are from PBE0 with 1/ε∞ of exact exchange, in one snapshot of PET-MAD's zero-point and 300 K vibrations. The channel's edges are HSE06's at r²SCAN's lattice, with the valence edge raised as spin–orbit coupling raises r²SCAN's. The code is our DFT code, but for the channel's lattice and spin–orbit shift and the glass's ε∞, which are VASP's.", "check_against_measurements": {"summary": "This method failed its check, against internal photoemission from one group on 12 channels and photoemission from seven groups on silicon. Between channels, a change in the insulator's conduction edge over the channel's valence edge was 0.68 eV off (root mean square), where 0.5 was allowed and predicting no change gives 0.70. A change of insulator was 0.69 eV off for electrons, against 0.64, and 0.87 for holes, against 0.92. Without silica, both were about twice as far off as predicting no change. Against internal photoemission, the conduction edges of insulators other than silica lay 0.5 eV too low on silicon, on average, and 0.5 eV too high on germanium. Barriers for holes were 0.7 eV too high on average, and Al₂O₃'s and HfO₂'s on silicon 0.9 to 2.3 eV too high. Nine of the alloy channels weren't compared, SiGe among them. The channel's gap, which the barrier for electrons subtracts, is unchecked, as are the density, the permittivity and the bonds.", "properties": {}}, "known_limit": "Where our DFT code holds a lanthanide's 4f shell in the core, it uses pslibrary's PAW files with an added f projector. That projector was set by agreement with VASP, so a repeat in VASP isn't wholly independent.", "caveats": ["The potential feels no long-range field, and it sets where the ions near the interface end up, and so the interface's dipole. Melting eight pairs again in r²SCAN moved their mean barriers by up to 0.7 eV, and the standard errors leave that out.", "A stack has a gap if r²SCAN gives it over 0.3 eV at its one k-point. The others are averaged in, and the mean is unsound if they are the majority.", "The learned potential treated Tb as Y. DFT has Tb with its 4f shell in the core, so the edges leave out any 4f levels.", "By our own rule, a cell is partly crystallised if its cations' strongest Bragg peak is over half a perfect crystal's. Glassy ones have 0.15 to 0.4 of it, and some lie between.", "The hybrid's gaps of these glasses can miss those of real films by about 2 eV either way. Silica's is 9.9 eV against a measured 8.9 (Afanas'ev and Stesmans, 2000)."], "this_stack": {"electron_barrier_ev": 3.629, "hole_barrier_ev": 2.284, "r2scan_gap_at_one_k_point_ev": 1.681}, "mean_of_all_stacks": {"electron_barrier_ev": 3.261, "hole_barrier_ev": 2.652, "percent_with_a_gap": 100.0}, "partly_crystallised": false, "strongest_bragg_peak_of_the_cations": 0.137, "mean_atom_of_the_channel_faces": {"bonds_to_insulator_anions": 2.125, "bonds_to_insulator_cations": 0.125, "bonds_along_the_face": 0.0, "share_with_under_four_bonds": 0.125}, "largest_force_left_ev_angstrom": 0.327, "quench_ps": 13.8, "structure_from_learned_potential": {"lattice_angstrom": [[11.81, 0.0, 0.0], [0.0, 11.81, 0.0], [0.0, 0.0, 32.473]], "sites_fractional": [["In", 0.9726, 0.9941, 0.4497], ["In", 0.2376, 0.2319, 0.4699], ["In", 0.0087, 0.4761, 0.4479], ["In", 0.2947, 0.7453, 0.4669], ["In", 0.4798, 0.9721, 0.4475], ["In", 0.7654, 0.2896, 0.4656], ["In", 0.5197, 0.5498, 0.4535], ["In", 0.7524, 0.743, 0.4432], ["P", 0.1408, 0.3523, 0.4096], ["P", 0.3708, 0.1305, 0.416], ["P", 0.1327, 0.8712, 0.417], ["P", 0.3703, 0.6314, 0.4053], ["P", 0.6241, 0.3877, 0.4156], ["P", 0.8638, 0.1446, 0.412], ["P", 0.6266, 0.8776, 0.4036], ["P", 0.8889, 0.6159, 0.4062], ["In", 0.9995, 0.2476, 0.3637], ["In", 0.2458, 0.9979, 0.3668], ["In", 0.0104, 0.7563, 0.3653], ["In", 0.2483, 0.4963, 0.3636], ["In", 0.5023, 0.2541, 0.3675], ["In", 0.7549, 0.0094, 0.3633], ["In", 0.4983, 0.7506, 0.3606], ["In", 0.7498, 0.4983, 0.3638], ["P", 0.125, 0.125, 0.3182], ["P", 0.375, 0.375, 0.3182], ["P", 0.125, 0.625, 0.3182], ["P", 0.375, 0.875, 0.3182], ["P", 0.625, 0.125, 0.3182], ["P", 0.875, 0.375, 0.3182], ["P", 0.625, 0.625, 0.3182], ["P", 0.875, 0.875, 0.3182], ["In", 0.0, 0.0, 0.2728], ["In", 0.25, 0.25, 0.2728], ["In", 0.0, 0.5, 0.2728], ["In", 0.25, 0.75, 0.2728], ["In", 0.5, 0.0, 0.2728], ["In", 0.75, 0.25, 0.2728], ["In", 0.5, 0.5, 0.2728], ["In", 0.75, 0.75, 0.2728], ["P", 0.125, 0.375, 0.2273], ["P", 0.375, 0.125, 0.2273], ["P", 0.125, 0.875, 0.2273], ["P", 0.375, 0.625, 0.2273], ["P", 0.625, 0.375, 0.2273], ["P", 0.875, 0.125, 0.2273], ["P", 0.625, 0.875, 0.2273], ["P", 0.875, 0.625, 0.2273], ["In", 0.0, 0.25, 0.1818], ["In", 0.25, 0.0, 0.1818], ["In", 0.0, 0.75, 0.1818], ["In", 0.25, 0.5, 0.1818], ["In", 0.5, 0.25, 0.1818], ["In", 0.75, 0.0, 0.1818], ["In", 0.5, 0.75, 0.1818], ["In", 0.75, 0.5, 0.1818], ["P", 0.125, 0.125, 0.1364], ["P", 0.375, 0.375, 0.1364], ["P", 0.125, 0.625, 0.1364], ["P", 0.375, 0.875, 0.1364], ["P", 0.625, 0.125, 0.1364], ["P", 0.875, 0.375, 0.1364], ["P", 0.625, 0.625, 0.1364], ["P", 0.875, 0.875, 0.1364], ["In", 0.9993, 0.9921, 0.0878], ["In", 0.2488, 0.2501, 0.0917], ["In", 0.004, 0.4949, 0.0902], ["In", 0.255, 0.7468, 0.0903], ["In", 0.5047, 0.9954, 0.0903], ["In", 0.7518, 0.2497, 0.09], ["In", 0.508, 0.4946, 0.0912], ["In", 0.7553, 0.7507, 0.089], ["P", 0.1369, 0.3772, 0.0435], ["P", 0.3714, 0.1219, 0.0493], ["P", 0.125, 0.8576, 0.0424], ["P", 0.3919, 0.6275, 0.0469], ["P", 0.6187, 0.363, 0.0437], ["P", 0.8715, 0.1239, 0.0424], ["P", 0.6446, 0.8927, 0.045], ["P", 0.8735, 0.6104, 0.0462], ["In", 0.0232, 0.2304, 0.003], ["In", 0.2431, 0.0064, 0.0047], ["In", 0.0272, 0.6919, 1.0], ["In", 0.3064, 0.4728, 0.0007], ["In", 0.4597, 0.2643, 0.9969], ["In", 0.7095, 0.0848, 0.9889], ["In", 0.5359, 0.7446, 0.0055], ["In", 0.736, 0.4856, 0.996], ["O", 0.0272, 0.4627, 0.9098], ["Si", 0.9693, 0.5976, 0.8234], ["Tb", 0.419, 0.0499, 0.6939], ["O", 0.7004, 0.8472, 0.6621], ["O", 0.2315, 0.0154, 0.7037], ["O", 0.6352, 0.6616, 0.4799], ["Tb", 0.0308, 0.8161, 0.8977], ["Si", 0.3119, 0.6159, 0.7897], ["O", 0.7305, 0.4461, 0.7651], ["O", 0.6749, 0.5432, 0.6956], ["O", 0.5946, 0.9769, 0.7214], ["O", 0.3207, 0.226, 0.8191], ["O", 0.041, 0.1433, 0.8498], ["Tb", 0.9174, 0.1145, 0.6038], ["O", 0.752, 0.2276, 0.9551], ["Si", 0.038, 0.0941, 0.8037], ["Tb", 0.7365, 0.4092, 0.8299], ["Tb", 0.19, 0.0407, 0.6358], ["Tb", 0.1291, 0.1495, 0.9064], ["O", 0.2858, 0.2322, 0.7391], ["O", 0.5037, 0.2198, 0.6942], ["O", 0.5542, 0.3578, 0.807], ["O", 0.8721, 0.8948, 0.8836], ["O", 0.0399, 0.4158, 0.5924], ["Tb", 0.3601, 0.2621, 0.5812], ["Si", 0.2483, 0.6238, 0.9321], ["O", 0.2035, 0.5697, 0.7673], ["Tb", 0.5578, 0.6005, 0.9171], ["Tb", 0.2695, 0.7335, 0.6221], ["O", 0.4175, 0.3727, 0.8709], ["O", 0.9411, 0.7661, 0.9526], ["O", 0.921, 0.246, 0.651], ["O", 0.4089, 0.4471, 0.5712], ["O", 0.8699, 0.9316, 0.5947], ["Tb", 0.9749, 0.8472, 0.6447], ["O", 0.1601, 0.9563, 0.9017], ["O", 0.2988, 0.7259, 0.8211], ["Si", 0.7118, 0.3083, 0.9193], ["O", 0.8208, 0.9544, 0.7241], ["O", 0.9668, 0.9649, 0.8113], ["O", 0.0882, 0.8978, 0.5248], ["Tb", 0.2699, 0.5143, 0.5313], ["Tb", 0.3441, 0.3249, 0.6879], ["O", 0.5157, 0.8124, 0.8198], ["O", 0.5422, 0.8029, 0.9461], ["O", 0.0829, 0.5006, 0.6632], ["O", 0.7313, 0.3617, 0.5525], ["O", 0.5498, 0.2522, 0.5803], ["Tb", 0.5521, 0.9821, 0.7895], ["O", 0.4936, 0.6683, 0.6873], ["O", 0.1033, 0.509, 0.5001], ["O", 0.7387, 0.2453, 0.7081], ["Tb", 0.6839, 0.699, 0.8225], ["O", 0.0043, 0.0294, 0.6564], ["O", 0.1719, 0.0793, 0.7892], ["Tb", 0.0822, 0.6179, 0.7197], ["Tb", 0.6776, 0.9348, 0.6038], ["O", 0.4023, 0.6651, 0.7564], ["O", 0.8362, 0.5618, 0.8317], ["Si", 0.0746, 0.0384, 0.5286], ["Tb", 0.9016, 0.4266, 0.6518], ["O", 0.5378, 0.1208, 0.9725], ["Tb", 0.9144, 0.8133, 0.7559], ["O", 0.1411, 0.0954, 0.4904], ["O", 0.4833, 0.4433, 0.7182], ["Si", 0.6675, 0.132, 0.8467], ["Si", 0.2747, 0.89, 0.9132], ["O", 0.2159, 0.7153, 0.5245], ["O", 0.2013, 0.5675, 0.5941], ["O", 0.6997, 0.9708, 0.9424], ["O", 0.8288, 0.3652, 0.8975], ["O", 0.362, 0.0823, 0.5681], ["O", 0.7358, 0.1456, 0.5834], ["O", 0.694, 0.7024, 0.8879], ["O", 0.9396, 0.045, 0.5167], ["O", 0.5733, 0.0402, 0.8608], ["Si", 0.7099, 0.9508, 0.6939], ["O", 0.3966, 0.061, 0.7695], ["Si", 0.4826, 0.537, 0.5961], ["O", 0.7439, 0.0559, 0.6611], ["O", 0.5102, 0.9049, 0.5695], ["O", 0.8909, 0.4334, 0.9733], ["O", 0.1649, 0.5989, 0.9723], ["O", 0.6639, 0.6378, 0.9769], ["Si", 0.4066, 0.7723, 0.8475], ["O", 0.2714, 0.6485, 0.6848], ["O", 0.3686, 0.8866, 0.8762], ["O", 0.4936, 0.4888, 0.6432], ["Si", 0.2886, 0.1486, 0.7783], ["O", 0.759, 0.6712, 0.7575], ["O", 0.6134, 0.543, 0.5785], ["O", 0.9825, 0.7019, 0.5348], ["O", 0.0003, 0.263, 0.9398], ["O", 0.2088, 0.5613, 0.8901], ["O", 0.245, 0.37, 0.6294], ["O", 0.1059, 0.7876, 0.5931], ["O", 0.3204, 0.1683, 0.6478], ["O", 0.953, 0.7437, 0.6965], ["Si", 0.4297, 0.9907, 0.5949], ["O", 0.4272, 0.8497, 0.4864], ["O", 0.0055, 0.6922, 0.856], ["Tb", 0.5198, 0.9822, 0.9247], ["Si", 0.7172, 0.4562, 0.5895], ["Tb", 0.8678, 0.8572, 0.5327], ["Si", 0.1464, 0.4625, 0.6206], ["Si", 0.9351, 0.3815, 0.9305], ["O", 0.3826, 0.5161, 0.813], ["O", 0.3481, 0.8402, 0.7102], ["Tb", 0.8889, 0.1381, 0.7074], ["O", 0.8899, 0.5144, 0.7121], ["O", 0.3685, 0.5753, 0.9489], ["O", 0.1321, 0.1121, 0.976], ["O", 0.1907, 0.3442, 0.8722], ["O", 0.1283, 0.8222, 0.7427], ["Tb", 0.5363, 0.7458, 0.534], ["O", 0.6434, 0.154, 0.798], ["Si", 0.122, 0.4644, 0.8739], ["O", 0.8556, 0.8678, 0.4665], ["O", 0.2819, 0.3204, 0.5206], ["O", 0.3108, 0.1835, 0.8996], ["O", 0.7941, 0.0779, 0.8493], ["Si", 0.4816, 0.444, 0.8339], ["Tb", 0.6453, 0.211, 0.6481], ["O", 0.5208, 0.0396, 0.6305], ["O", 0.435, 0.6652, 0.5903], ["Si", 0.3164, 0.2796, 0.8648], ["O", 0.2266, 0.761, 0.9231], ["O", 0.4359, 0.6769, 0.8796], ["O", 0.3347, 0.9185, 0.6211], ["O", 0.8869, 0.4035, 0.4873], ["O", 0.1599, 0.8481, 0.6634], ["O", 0.3366, 0.9465, 0.9527], ["Si", 0.7702, 0.5492, 0.7334], ["O", 0.0938, 0.0857, 0.5748], ["O", 0.0539, 0.4879, 0.8318], ["Si", 0.5399, 0.5371, 0.6881], ["O", 0.9826, 0.6478, 0.7778], ["Si", 0.3768, 0.7032, 0.7102], ["O", 0.7129, 0.3842, 0.6317], ["Si", 0.2082, 0.8812, 0.7096], ["Tb", 0.6024, 0.3009, 0.7455], ["Tb", 0.9569, 0.5055, 0.542], ["O", 0.6388, 0.4157, 0.9358], ["Si", 0.6655, 0.2356, 0.5539], ["O", 0.5902, 0.5213, 0.8512], ["Si", 0.1016, 0.7689, 0.5439], ["O", 0.703, 0.8119, 0.5505], ["Tb", 0.7563, 0.8003, 0.9362], ["O", 0.6654, 0.2493, 0.8754], ["O", 0.9671, 0.1546, 0.7678], ["Si", 0.8477, 0.9536, 0.8395], ["O", 0.7662, 0.8709, 0.8116], ["O", 0.8338, 0.5278, 0.5931], ["O", 0.667, 0.1979, 0.506], ["O", 0.4075, 0.6061, 0.4994]]}, "structure_after_r2scan": {"lattice_angstrom": [[11.81, 0.0, 0.0], [0.0, 11.81, 0.0], [0.0, 0.0, 32.473]], "sites_fractional": [["In", 0.977, 0.9942, 0.4471], ["In", 0.2272, 0.2276, 0.4659], ["In", 0.0023, 0.4704, 0.4456], ["In", 0.2901, 0.7416, 0.4656], ["In", 0.4834, 0.9735, 0.4501], ["In", 0.757, 0.2854, 0.4686], ["In", 0.5142, 0.5451, 0.4502], ["In", 0.7488, 0.7437, 0.4425], ["P", 0.1377, 0.3504, 0.4072], ["P", 0.3699, 0.1262, 0.4158], ["P", 0.1331, 0.8684, 0.4156], ["P", 0.3668, 0.6325, 0.4032], ["P", 0.6223, 0.3826, 0.4155], ["P", 0.861, 0.1453, 0.4129], ["P", 0.6248, 0.8801, 0.4035], ["P", 0.8854, 0.6152, 0.4059], ["In", 0.9954, 0.2445, 0.3633], ["In", 0.2465, 0.9962, 0.3665], ["In", 0.0085, 0.7542, 0.3652], ["In", 0.2468, 0.495, 0.3629], ["In", 0.5009, 0.2515, 0.3675], ["In", 0.7555, 0.0101, 0.3638], ["In", 0.4987, 0.7517, 0.3608], ["In", 0.7473, 0.4958, 0.3642], ["P", 0.125, 0.125, 0.3182], ["P", 0.375, 0.375, 0.3182], ["P", 0.125, 0.625, 0.3182], ["P", 0.375, 0.875, 0.3182], ["P", 0.625, 0.125, 0.3182], ["P", 0.875, 0.375, 0.3182], ["P", 0.625, 0.625, 0.3182], ["P", 0.875, 0.875, 0.3182], ["In", 0.0, 0.0, 0.2728], ["In", 0.25, 0.25, 0.2728], ["In", 0.0, 0.5, 0.2728], ["In", 0.25, 0.75, 0.2728], ["In", 0.5, 0.0, 0.2728], ["In", 0.75, 0.25, 0.2728], ["In", 0.5, 0.5, 0.2728], ["In", 0.75, 0.75, 0.2728], ["P", 0.125, 0.375, 0.2273], ["P", 0.375, 0.125, 0.2273], ["P", 0.125, 0.875, 0.2273], ["P", 0.375, 0.625, 0.2273], ["P", 0.625, 0.375, 0.2273], ["P", 0.875, 0.125, 0.2273], ["P", 0.625, 0.875, 0.2273], ["P", 0.875, 0.625, 0.2273], ["In", 0.0, 0.25, 0.1818], ["In", 0.25, 0.0, 0.1818], ["In", 0.0, 0.75, 0.1818], ["In", 0.25, 0.5, 0.1818], ["In", 0.5, 0.25, 0.1818], ["In", 0.75, 0.0, 0.1818], ["In", 0.5, 0.75, 0.1818], ["In", 0.75, 0.5, 0.1818], ["P", 0.125, 0.125, 0.1364], ["P", 0.375, 0.375, 0.1364], ["P", 0.125, 0.625, 0.1364], ["P", 0.375, 0.875, 0.1364], ["P", 0.625, 0.125, 0.1364], ["P", 0.875, 0.375, 0.1364], ["P", 0.625, 0.625, 0.1364], ["P", 0.875, 0.875, 0.1364], ["In", 0.9971, 0.9987, 0.0892], ["In", 0.2445, 0.256, 0.0915], ["In", 0.0029, 0.4956, 0.0901], ["In", 0.2512, 0.752, 0.0909], ["In", 0.5055, 0.9929, 0.0907], ["In", 0.753, 0.2481, 0.0903], ["In", 0.4991, 0.5013, 0.0911], ["In", 0.7472, 0.7555, 0.0906], ["P", 0.1362, 0.3821, 0.0406], ["P", 0.3614, 0.1162, 0.0501], ["P", 0.1199, 0.8674, 0.0446], ["P", 0.3879, 0.637, 0.0446], ["P", 0.6215, 0.3738, 0.0441], ["P", 0.872, 0.1254, 0.0411], ["P", 0.6441, 0.8943, 0.0426], ["P", 0.8611, 0.6109, 0.0501], ["In", 0.0222, 0.2322, 0.0007], ["In", 0.2378, 0.0033, 0.001], ["In", 0.0029, 0.7127, 0.0072], ["In", 0.246, 0.5393, 0.9982], ["In", 0.4996, 0.2296, 0.0101], ["In", 0.7245, 0.0701, 0.9848], ["In", 0.5342, 0.7491, 0.0017], ["In", 0.7431, 0.4948, 0.9965], ["O", 0.0315, 0.4628, 0.9086], ["Si", 0.9586, 0.5863, 0.8224], ["Tb", 0.4149, 0.0372, 0.6916], ["O", 0.6981, 0.8324, 0.6592], ["O", 0.2302, 0.0063, 0.701], ["O", 0.6296, 0.6564, 0.4761], ["Tb", 0.0304, 0.7847, 0.904], ["Si", 0.3023, 0.6042, 0.7877], ["O", 0.72, 0.4312, 0.7623], ["O", 0.6684, 0.5272, 0.691], ["O", 0.5955, 0.9626, 0.7201], ["O", 0.3185, 0.2218, 0.8167], ["O", 0.0346, 0.1463, 0.8448], ["Tb", 0.9121, 0.105, 0.5979], ["O", 0.7487, 0.2234, 0.9544], ["Si", 0.0375, 0.0874, 0.8003], ["Tb", 0.7247, 0.3992, 0.8279], ["Tb", 0.1873, 0.024, 0.632], ["Tb", 0.1188, 0.1411, 0.903], ["O", 0.2808, 0.2246, 0.7373], ["O", 0.4959, 0.2083, 0.6909], ["O", 0.5435, 0.3478, 0.805], ["O", 0.8799, 0.8801, 0.8826], ["O", 0.0262, 0.3953, 0.5888], ["Tb", 0.3418, 0.2429, 0.5785], ["Si", 0.2958, 0.63, 0.9061], ["O", 0.1914, 0.5626, 0.7662], ["Tb", 0.5625, 0.5859, 0.9149], ["Tb", 0.2594, 0.7185, 0.6219], ["O", 0.4116, 0.3635, 0.8702], ["O", 0.9195, 0.774, 0.9569], ["O", 0.9047, 0.2353, 0.6453], ["O", 0.3982, 0.4271, 0.5695], ["O", 0.8634, 0.9208, 0.5931], ["Tb", 0.9649, 0.8416, 0.6455], ["O", 0.1467, 0.945, 0.9002], ["O", 0.2936, 0.7198, 0.8173], ["Si", 0.7139, 0.3034, 0.9176], ["O", 0.8247, 0.9387, 0.7187], ["O", 0.9678, 0.9601, 0.8099], ["O", 0.0854, 0.8971, 0.5216], ["Tb", 0.2654, 0.5067, 0.5299], ["Tb", 0.3365, 0.3137, 0.6847], ["O", 0.5129, 0.7996, 0.8197], ["O", 0.5359, 0.7998, 0.941], ["O", 0.064, 0.4808, 0.6598], ["O", 0.7063, 0.3404, 0.5432], ["O", 0.5303, 0.2249, 0.5736], ["Tb", 0.5514, 0.9756, 0.7877], ["O", 0.4833, 0.6553, 0.6849], ["O", 0.1038, 0.5069, 0.4954], ["O", 0.7316, 0.2395, 0.7027], ["Tb", 0.686, 0.6924, 0.8182], ["O", 0.0, 0.0237, 0.6522], ["O", 0.173, 0.0702, 0.7881], ["Tb", 0.0618, 0.5897, 0.7177], ["Tb", 0.6719, 0.9228, 0.6011], ["O", 0.3968, 0.6449, 0.7546], ["O", 0.8253, 0.5514, 0.8295], ["Si", 0.0684, 0.0371, 0.5269], ["Tb", 0.8777, 0.4128, 0.6478], ["O", 0.5466, 0.1024, 0.9736], ["Tb", 0.9282, 0.813, 0.7559], ["O", 0.1226, 0.0918, 0.4852], ["O", 0.4768, 0.4313, 0.7152], ["Si", 0.6704, 0.1224, 0.8453], ["Si", 0.2678, 0.8886, 0.9087], ["O", 0.214, 0.7138, 0.5241], ["O", 0.1756, 0.5563, 0.591], ["O", 0.6985, 0.9707, 0.9351], ["O", 0.83, 0.3619, 0.8958], ["O", 0.3411, 0.0557, 0.5697], ["O", 0.7229, 0.1277, 0.5784], ["O", 0.6869, 0.6903, 0.885], ["O", 0.9313, 0.0444, 0.5202], ["O", 0.5715, 0.0334, 0.8578], ["Si", 0.7084, 0.9353, 0.6913], ["O", 0.3967, 0.0554, 0.7678], ["Si", 0.4721, 0.5202, 0.5927], ["O", 0.737, 0.0422, 0.6588], ["O", 0.5008, 0.8882, 0.5684], ["O", 0.8886, 0.4332, 0.9709], ["O", 0.1235, 0.6346, 0.9731], ["O", 0.6584, 0.6356, 0.9735], ["Si", 0.3974, 0.7709, 0.8436], ["O", 0.2616, 0.6307, 0.6835], ["O", 0.3619, 0.8854, 0.871], ["O", 0.4879, 0.4774, 0.6399], ["Si", 0.287, 0.1419, 0.7766], ["O", 0.7441, 0.6549, 0.7542], ["O", 0.599, 0.5273, 0.5713], ["O", 0.9823, 0.7009, 0.5341], ["O", 0.9986, 0.2628, 0.9377], ["O", 0.2093, 0.5575, 0.879], ["O", 0.2323, 0.3583, 0.6258], ["O", 0.1051, 0.7948, 0.5918], ["O", 0.3136, 0.1572, 0.6455], ["O", 0.9542, 0.7293, 0.6966], ["Si", 0.4221, 0.9716, 0.5952], ["O", 0.4258, 0.8424, 0.4842], ["O", 0.9933, 0.6787, 0.8559], ["Tb", 0.5156, 0.9806, 0.9218], ["Si", 0.7022, 0.4369, 0.5802], ["Tb", 0.8648, 0.8542, 0.5301], ["Si", 0.1293, 0.4455, 0.6176], ["Si", 0.936, 0.3827, 0.9285], ["O", 0.3685, 0.5057, 0.8132], ["O", 0.3353, 0.8227, 0.7118], ["Tb", 0.884, 0.1277, 0.7024], ["O", 0.8793, 0.4995, 0.7098], ["O", 0.3527, 0.5647, 0.9443], ["O", 0.1276, 0.1109, 0.974], ["O", 0.1865, 0.3365, 0.8704], ["O", 0.1156, 0.8354, 0.7446], ["Tb", 0.5286, 0.7325, 0.5315], ["O", 0.6478, 0.1457, 0.7964], ["Si", 0.1184, 0.4566, 0.8701], ["O", 0.8592, 0.8684, 0.4629], ["O", 0.2677, 0.3089, 0.5182], ["O", 0.3028, 0.1699, 0.8963], ["O", 0.7941, 0.0642, 0.8494], ["Si", 0.471, 0.4334, 0.8319], ["Tb", 0.636, 0.1962, 0.6443], ["O", 0.5153, 0.0268, 0.6283], ["O", 0.4184, 0.6457, 0.5864], ["Si", 0.3109, 0.2698, 0.863], ["O", 0.2342, 0.7532, 0.9149], ["O", 0.4096, 0.6691, 0.8793], ["O", 0.3358, 0.8991, 0.6249], ["O", 0.8839, 0.399, 0.4867], ["O", 0.151, 0.8363, 0.6642], ["O", 0.3297, 0.9434, 0.9484], ["Si", 0.7589, 0.5346, 0.7308], ["O", 0.0958, 0.0874, 0.5718], ["O", 0.0414, 0.4742, 0.8296], ["Si", 0.5322, 0.5247, 0.685], ["O", 0.9717, 0.6378, 0.777], ["Si", 0.3664, 0.6867, 0.709], ["O", 0.696, 0.3666, 0.6225], ["Si", 0.2003, 0.8748, 0.7096], ["Tb", 0.5948, 0.2876, 0.7427], ["Tb", 0.9612, 0.5034, 0.54], ["O", 0.637, 0.4106, 0.931], ["Si", 0.6465, 0.2104, 0.5483], ["O", 0.5761, 0.5164, 0.8483], ["Si", 0.1001, 0.7703, 0.5428], ["O", 0.6966, 0.8074, 0.5443], ["Tb", 0.7492, 0.7978, 0.932], ["O", 0.6693, 0.24, 0.8737], ["O", 0.9706, 0.139, 0.7617], ["Si", 0.8531, 0.9423, 0.8393], ["O", 0.7708, 0.8614, 0.8105], ["O", 0.8184, 0.5076, 0.5841], ["O", 0.6501, 0.172, 0.5002], ["O", 0.4017, 0.5964, 0.4966]]}, "definitions": "The barrier for holes is the channel's valence edge less the insulator's, and that for electrons is the insulator's conduction edge less the channel's. By our own rule, the glass's valence edge passes over one filled level for every 20 anions, which in oxides usually puts it 0.2 to 0.7 eV under the highest, and with nitrogen can put it further. Its conduction edge passes over up to as many empty levels that are spread over fewer than ten atoms.", "run_times": ["r²SCAN and HSE06 on the channel's crystal in our DFT code (8 atoms): 28 s on 16 vCPUs (AMD EPYC).", "melt, quench and vibrations of the glass with PET-MAD, 6 runs (110 atoms): 1,655 to 3,302 s each on 4 vCPUs (AMD EPYC).", "r²SCAN relaxation of the glass in our DFT code, 6 runs (110 atoms): 213 to 869 s each on 16 vCPUs (AMD EPYC, Intel Xeon).", "levels of the glass in our DFT code, once with HSE06 and twice with dielectric-dependent PBE0, 6 runs (110 atoms): 219 to 631 s each on 16 vCPUs (AMD EPYC, Intel Xeon).", "melt and quench of the insulator on the channel with PET-MAD, 10 runs (243 atoms): 1,167 to 7,077 s each on 16 vCPUs (AMD EPYC).", "r²SCAN relaxation of the stack in our DFT code, 10 runs (243 atoms): 232 to 1,166 s each on 16 vCPUs (Intel Xeon)."]}